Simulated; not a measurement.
{"formula": "Yb2O2(CN2)", "space_group": "P-3m1", "property": "dielectric response", "method": {"name": "r²SCAN finite displacements for the vibrations and the Born charges, by forces and Berry phases, and HSE06 perturbation theory for the electronic permittivity, at 0 K, in its magnetic order", "program": "dft", "known_error": "In our tests of this method on magnetic insulators in which HSE06 gave a value, most of them with a U, the electronic permittivity was typically 5% from the measured one (12 crystals, whose mean errors reached 10%), and the static one typically 7% (15, many measured at room temperature, whose mean errors reached 21%)."}, "notes": ["Perturbation theory here doesn't take r²SCAN with spin, so the electronic permittivity is HSE06's, on the same structure.", "The indices and the reflectance, at normal incidence, hold well below the gap and above the vibrations, and the polarisability is by Clausius and Mossotti's relation. A single permittivity is a mean over directions, and the single index and the reflectance follow from the mean electronic permittivity. The principal indices are listed lowest first, and the birefringence is their spread.", "Tensors have x along a and y in the plane of a and b, and a Born tensor is that of the atom at its site's listed position, with a row for each direction of the field.", "The listed frequencies are harmonic, at Γ and transverse, with each degenerate set given once. Stability away from Γ wasn't calculated.", "The values leave out spin–orbit coupling.", "The remaining notes are on the crystal's structure and ground state.", "r²SCAN binds trivalent Yb too weakly, by about 0.6 eV for each Yb atom beyond its usual error, and divalent YbCl₂ by 0.4, in our tests against measurement. It also puts Yb's filled 4f levels too high, which narrows the gap of a compound of divalent Yb or closes it.", "Beside the open 4f shell of trivalent Ce, Eu or Yb, the gap in r²SCAN usually opens at the 4f levels, and was 4 to 8 times too narrow in our tests on five oxides.", "r²SCAN can choose the wrong magnetic order, or give one to a crystal that really has none."], "caution": "Some of these results are doubtful; see the notes after them.", "values": {"static_permittivity": 11.1, "electronic_permittivity": 3.76, "ionic_permittivity": 7.31, "refractive_index": 1.94, "principal_refractive_indices": [1.833, 1.833, 2.134], "birefringence": 0.302, "reflectance_below_the_gap": 0.102, "electronic_polarisability_Å3_per_formula_unit": 10.6, "static_permittivity_tensor": [[9.69, 0, 0], [0, 9.69, 0], [0, 0, 13.8]], "electronic_permittivity_tensor": [[3.36, 0, 0], [0, 3.36, 0], [0, 0, 4.56]], "born_charges_e": [{"site": "Yb", "mean": 3.81, "tensor": [[3.72, 0, 0], [0, 3.72, 0], [0, 0, 4.01]]}, {"site": "C", "mean": 1.7, "tensor": [[-0.1, 0, 0], [0, -0.1, 0], [0, 0, 5.29]]}, {"site": "O", "mean": -2.49}, {"site": "N", "mean": -2.17, "tensor": [[-1.18, 0, 0], [0, -1.18, 0], [0, 0, -4.17]]}], "infrared_active_frequencies_cm-1": [199, 248, 428, 439, 643, 2126], "permittivity_that_each_adds": [2.65, 2.37, 1.53, 0.55, 0.04, 0.17], "other_optical_frequencies_cm-1": [93, 180, 213, 488, 489, 1327], "highest_polar_longitudinal_frequency_cm-1": 2246}, "structure": {"cell": {"a": 3.638, "c": 8.073}, "sites": [["Yb", "2d", "1/3", "2/3", 0.3226], ["C", "1a", 0, 0, 0], ["O", "2d", "1/3", "2/3", 0.6025], ["N", "2c", 0, 0, 0.1519]], "relaxed_in": "r²SCAN", "starting_structure": "a calculated one from the Materials Project"}, "ground_state": {"method": "r²SCAN", "program": "dft", "energy_above_hull_meV_per_atom": 0, "magnetic_order": "ferromagnetic", "kind_of_order_is_decided_in_this_method": false}, "notes_on_the_results": {"notes": ["Of the 7.31 that the ions add to the mean permittivity, 2.65 comes from the vibration at 199 cm⁻¹ (kinetic energy 60% N, 29% C and 11% Yb), 2.37 from that at 248 cm⁻¹ (56% N, 21% C and 15% Yb) and 1.53 from that at 428 cm⁻¹ (92% O). The polar vibrations' mean frequency, weighted by what each adds and taken over inverse squares, is 251 cm⁻¹.", "The lowest optical vibration's kinetic energy is 90% Yb, and the highest one's 71% C and 29% N.", "Where the gap without exact exchange is narrow or closed, as it is here, HSE06's electronic permittivity can be far off.", "The structure's symmetry forbids piezoelectricity.", "For comparison, the crystal was relaxed again and calculated wholly in PBEsol, with a U of 5.4 eV on Yb. Its volume there is 1.4% smaller. Its gap on the k-mesh is then 1.24 eV. That gives a mean electronic permittivity of 4.38 and a static one of 11.6, with the lowest vibration at 93 cm⁻¹. That relaxation, and any run in PBEsol with phonons or Berry phases, count in this record's times, but not in its values.", "The remaining notes are on the crystal's structure and ground state.", "The magnetic order is undecided, since the lowest states are too close to rank with confidence.", "The gap depends on the order: in r²SCAN and on the same k-points, another state, with opposed spins and no net moment, has a gap that is 0.11 eV wider."]}, "run_times": {"this_property": ["r²SCAN finite-difference Γ-point phonons with their ground state (7 atoms, 500 k-points, spin-polarised): 2.4 min on 16 vCPUs (AMD EPYC).", "r²SCAN single point with Berry-phase polarisation (7 atoms, 500 k-points, spin-polarised): 44 s on 4 vCPUs (AMD EPYC).", "r²SCAN single point with Berry-phase polarisation, 7 runs (7 atoms, 500 k-points, spin-polarised): 43 to 88 s each on 16 vCPUs, summing to 6.2 min.", "HSE06 single point (7 atoms, 108 k-points, spin-polarised): 51 s on 16 vCPUs (AMD EPYC).", "HSE06 DFPT permittivity and Born charges with their ground state (7 atoms, 108 k-points, 144-point k-mesh for the field's response in a reduced basis, 400-point k-mesh for the sum of the electric susceptibility, 32-point k-mesh for the exact exchange in that response, spin-polarised): 50 min on 16 vCPUs (AMD EPYC).", "PBEsol+U single point, 5 runs (7 atoms, spin-polarised): from 4 s (75 k-points, light settings) to 20 s (500 k-points) on 4 vCPUs (AMD EPYC), summing to 46 s.", "PBEsol+U search for the lowest filling of the orbitals, 2 runs (7 atoms, 36 k-points, spin-polarised, light settings): 3 to 20 s each on 4 vCPUs (AMD EPYC).", "PBEsol+U relaxation (7 atoms, 144 k-points, spin-polarised, 5 steps): 28 s on 4 vCPUs (AMD EPYC).", "PBEsol+U single point with band energies, 4 runs (7 atoms, 500 k-points, spin-polarised): from 18 s (bands at 21 k-points) to 29 s (bands at 70 k-points) on 4 vCPUs (AMD EPYC), summing to 90 s.", "PBEsol+U DFPT Γ-point phonons, permittivity and Born charges with their ground state (7 atoms, 243 k-points, 400-point k-mesh for the field's response in a reduced basis, 1,176-point k-mesh for the sum of the electric susceptibility, spin-polarised): 2.8 min on 16 vCPUs (AMD EPYC).", "Together these used 17 vCPU-hours."]}}